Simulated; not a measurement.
{"formula": "Ca4SnBi2", "space_group": "C2/m", "property": "Bader charges", "method": {"name": "r²SCAN+rVV10, with Bader's analysis of the density", "program": "our DFT code", "known_error": "In our tests on over 100 crystals, our DFT code's and VASP's mean charges of an element differed by 0.01 e in the median, and by about 0.3 e at most, in perchlorates, where our DFT code's match a calculation with all the electrons."}, "notes": ["Sites are numbered by element in the order of the structure's list, and are given only where an element's atoms differ by 0.05 e or more.", "A Bader charge is not an oxidation state: in a salt it's usually smaller, and in an alloy it also counts how the atoms share the space.", "Our own script averages the atoms' charges, and gives any maximum of the density on a bond between two like atoms of a non-metal or metalloid to those atoms.", "Electrons between the atoms, as in an electride, count as an atom's unless the density has a maximum there.", "The values leave out spin–orbit coupling.", "The remaining notes are on the crystal's structure and ground state.", "The ground state's two gaps alone don't show whether spin–orbit coupling has inverted the bands."], "caution": "The crystal's structure or ground state is in some doubt; see the notes after the results.", "values": {"mean_charges_e": {"Ca": 1.36, "Sn": -1.87, "Bi": -1.78}, "charges_of_unlike_sites_e": {"Ca1": 1.39, "Ca2": 1.33}, "mean_basin_volumes_Å3": {"Ca": 16.6, "Sn": 51.4, "Bi": 55.8}}, "structure": {"cell": {"a": 12.202, "b": 4.898, "c": 9.015, "beta": 121.57}, "sites": [["Ca", "4i", 0.0823, 0, 0.3862], ["Ca", "4i", 0.3266, 0, 0.9413], ["Sn", "2a", 0, 0, 0], ["Bi", "4i", 0.3308, 0, 0.3206]], "relaxed_in": "r²SCAN+rVV10", "starting_structure": "a calculated one from the Alexandria database"}, "ground_state": {"method": "r²SCAN+rVV10", "program": "our DFT code", "energy_above_hull_meV_per_atom": 117, "magnetic_order": "none"}, "notes_on_the_results": {"notes": ["The remaining notes are on the crystal's structure and ground state.", "The ground state's bands, in r²SCAN+rVV10, touch or overlap only slightly, and that functional can close a real gap."]}, "run_times": {"this_property": ["Our DFT code, r²SCAN+rVV10 single point with Bader charges (7 atoms, 400 k-points): 17 s on 16 vCPUs (Intel Xeon)."]}}